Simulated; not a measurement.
{"fragment": "PFO", "formula": "POF", "face": "Pt(111)", "about": "Part of a network of reactions for the thermal atomic layer deposition of Pt on itself. The slab was cut from the crystal at rev-vdW-DF2's lattice (a = 3.954 Å), and is 6.8 Å thick, with its lowest 50% of atoms held. In rev-vdW-DF2's tests of this slab with Cl, CO and an adatom, a finer k-mesh than the energies' moved an energy of adsorption by up to 0.02 eV (1.5%), a wider cell (where the site was the same) by 0.03 eV (1.7%), and more held layers by 0.04 eV (2.7%), where the percentages are of those energies' mean size.", "method": "Plane-wave PAW DFT. rev-vdW-DF2 made the structures and vibrations, from starts that learned potentials proposed, and r²SCAN+rVV10, optB88-vdW and RPBE are single points on those structures. optB88-vdW is close kin to rev-vdW-DF2, so their agreement shows little, and RPBE has no dispersion, so it binds large fragments too weakly. A star marks what is adsorbed. Each fragment is alone in its cell on a clean face, where a film that grows is crowded and rough. Energies are electronic, with no zero-point energy unless they say so. The slab is Pt76, with its lowest 38 atoms held, in a cell of 1.29 nm² by 22.5 Å, with a dipole correction. Its k-mesh is 2×2 shifted for structures and 3×3 shifted for energies, which are extrapolated from a Gaussian smearing of 0.2 eV. Each energy had a search for lower electronic states. rev-vdW-DF2's also tested for a magnet, and the other methods have spin only where it found one. Free molecules and solids were relaxed in rev-vdW-DF2 too, in cells and meshes of their own, and each method has one cutoff for them and the slab. Atoms count as bonded within 1.22 times the sum of their covalent radii plus 0.1 Å, and hollows of different stacking aren't told apart. Wavenumbers are with the slab held still, so by the reduced mass the stretch of a bond to one of its atoms is too low, by up to about half where that atom is much the lighter.", "search": "The learned potential PET-MAD relaxed 112 starts, which were made by docking it at random sites. It then tried 64 changes to the lowest. Another learned potential relaxed 144 more starts. DFT relaxed 2 of the proposed structures.", "known_errors": ["Against 9 binding energies of H, O and small molecules on Ru, Rh and Ir, derived from measurements, the mean absolute error was 0.33 eV (29% of the mean size) in rev-vdW-DF2, 0.49 (43%) in r²SCAN+rVV10, 0.33 (29%) in optB88-vdW and 0.29 (25%) in RPBE. In rev-vdW-DF2, all of them were too strong. RPBE's error is mostly that of NH₃ and two alkanes, which it binds too weakly or not at all. In rev-vdW-DF2, 7 differences between them of over 0.2 eV (0.61 on average) were 25% off, and 100% had the right sign. So rev-vdW-DF2 missed our pass mark (0.2 eV and 25%, with differences under 50% off and 85% right in sign). Trends between faces are barely tested. No measured case had a halogen, a precursor or a large ligand, or was on Mo or a compound.", "A random 75 early fragments were searched again, about three times as hard and from another seed. In rev-vdW-DF2 that found a state over 0.1 eV lower (3% of a mean formation energy) in 6 of them, by at most 0.8 eV. The larger ones among them had had about 50 to 65 starts on PET-MAD, where later ones have 112."], "formation_energy_eV": {"reaction": "H2O(g) + PH3(g) + HF(g) → PFO* + 3 H2(g)", "rev-vdW-DF2": -2.36, "r²SCAN+rVV10": -2.8, "optB88-vdW": -2.38, "RPBE": -1.39, "range": "1.41 eV, 63% of their mean size (0.44 eV without RPBE)", "signs": "agree"}, "in_rev-vdW-DF2": {"bonded": "O to 1 Pt; P to 3 Pt", "bonds_to_the_slab_Å": {"O1–Pt(s)": [2.23], "P2–Pt(s)": [2.24, 2.24, 2.73]}, "own_bonds_Å": {"O1–P2": 1.53, "P2–F3": 1.58}, "bader_charge_e": 0.08, "bader_charges_e": {"O1": -1.25, "P2": 2.11, "F3": -0.79}, "work_function_eV": {"clean": 5.95, "with_it": 6.08}, "d_band_centre_of_the_bonded_atoms_when_clean_eV": -2.18, "largest_move_of_a_slab_atom_Å": 0.23, "wavenumbers_cm-1": "117 128 189 197 272 332 449 823 1011", "structure_Å": "O1 0.00 0.00 2.16; P2 0.87 -1.17 1.71; F3 1.40 -1.88 3.01; Pt(s) -0.42 0.56 0.05; Pt(s) 2.37 -0.71 0.10; Pt(s) 0.00 -2.47 0.11"}, "run_times": ["a search for a fragment's poses with the learned potential PET-MAD (79 atoms): 605 s on 16 vCPUs (AMD EPYC).", "relaxations with a learned potential, and not DFT (79 atoms): 22 s on one shared H100.", "rev-vdW-DF2 relaxation of a slab, 3 runs (76 to 79 atoms): 85 to 389 s each on 16 vCPUs (Intel Xeon).", "rev-vdW-DF2 single point on a slab, with a search for lower electronic states, 3 runs (76 to 79 atoms): 46 to 1,916 s each on 16 vCPUs (AMD EPYC, Intel Xeon).", "r²SCAN+rVV10 single point on a slab, with a search for lower electronic states, 2 runs (76 to 79 atoms): 208 to 315 s each on 16 vCPUs (AMD EPYC).", "optB88-vdW single point on a slab, with a search for lower electronic states, 2 runs (76 to 79 atoms): 71 to 190 s each on 16 vCPUs (AMD EPYC, Intel Xeon).", "RPBE single point on a slab, with a search for lower electronic states, 2 runs (76 to 79 atoms): 73 to 78 s each on 16 vCPUs (AMD EPYC, Intel Xeon).", "rev-vdW-DF2 force constants of an adsorbate by finite differences in the DFT code (79 atoms): 1,021 s on 16 vCPUs (Intel Xeon)."]}